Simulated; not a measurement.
{"formula": "Cs2BaOs3O12", "space_group": "R-3m", "property": "plasma frequency and Fermi velocity", "method": {"name": "r²SCAN", "program": "The DFT code and BoltzTraP2 26.3.1", "known_error": "In our tests on 28 metals, its plasma frequencies missed the measured ones by 13% in the median and were mostly too high, most of all in the magnets Fe and FeSn, at 1.7 and 2.6 times the measured."}, "notes": ["BoltzTraP2 interpolated the bands from 1469 irreducible k-points. The sums over the Fermi surface are at 300 K, without spin–orbit coupling. The plasma frequency is Drude's, unscreened. All electrons are taken to have one mean free path λ, which isn't calculated. Correlations that make electrons heavier are left out."], "caution": "Some of these results are doubtful; see the notes after them.", "values": {"plasma_frequency_eV": 1.14, "rms_fermi_velocity_1e5_m_per_s": 2.56, "resistivity_times_mean_free_path_1e-16_ohm_m2": 99.9, "lowest_plasma_frequency_eV": 0.15, "highest_plasma_frequency_eV": 1.4, "resistivity_times_mean_free_path_along_best_axis_1e-16_ohm_m2": 67.2, "resistivity_times_mean_free_path_along_worst_axis_1e-16_ohm_m2": null}, "structure": {"cell": {"a": 7.373, "c": 18.009}, "sites": [["Cs", "6c", 0, 0, 0.3973], ["Ba", "3a", 0, 0, 0], ["Os", "9d", 0.5, 0, 0.5], ["O", "18h", 0.1259, 0.8741, 0.1496], ["O", "18h", 0.1396, 0.8604, 0.7368]], "relaxed_in": "r²SCAN", "starting_structure": "a calculated one from the Alexandria database"}, "ground_state": {"method": "r²SCAN", "program": "dft", "energy_above_hull_meV_per_atom": 21, "magnetic_order": "none"}, "notes_on_the_results": {"notes": ["The plasma frequency is 1.40 eV in the ab plane and 0.15 along c, with a root mean square of 1.14. On their own k-mesh, these sums have 0.12 states per eV and atom at the Fermi level.", "The resistivity times λ is 67.2 × 10⁻¹⁶ Ω m² in the ab plane and 3800 along c, with a harmonic mean of 99.9. A product of over 999 isn't given as a value, since it is only rough, and the k-mesh's noise can make it far too low.", "A plasma frequency under 0.2 eV may be mostly the k-mesh's noise.", "In this method it has few carriers, whose number rests on a slight overlap of the bands, so these figures are only rough.", "The remaining notes are on the crystal's structure and ground state.", "The ground state's bands, in r²SCAN, touch or overlap only slightly, and that functional can close a real gap."]}, "run_times": {"this_property": ["r²SCAN single point with band energies, 9 runs (18 atoms, 196 k-points): from 14 s (bands at 85 k-points) to 85 s (bands at 1,469 k-points) on 16 vCPUs (Intel Xeon), summing to 5.2 min.", "BoltzTraP2, band interpolation and Boltzmann transport, 5 runs (18 atoms, 5 bands): from 4 s (44 irreducible k-points) to 21 s (1,469 irreducible k-points) on 4 vCPUs, summing to 41 s.", "Together these used 86 vCPU-minutes."]}}